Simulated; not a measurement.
{"formula": "CrPa(PO4)2", "space_group": "C2/m", "property": "effective masses", "method": {"name": "r²SCAN+U without spin–orbit coupling or phonons, as the bare bands' conductivity masses, averaged over each edge's carriers at 300 K", "program": "The DFT code and BoltzTraP2 26.3.1"}, "notes": ["A carrier's mass is the harmonic mean over directions.", "The distance to the next band is the least at one k-point, among the states within 0.1 eV of the edge.", "A density-of-states mass is that of one band with both spins which would hold as many carriers.", "The moments are held in their order, which a real crystal may have lost at 300 K. Another order, even of nearly the same energy, can halve or double a heavy mass.", "Values are capped at 50 mₑ. A heavier mass is only rough, and the interpolation's noise can make it far too light.", "These masses can depend strongly on the U, and with the same U two codes differed by a quarter in one of our tests. Real carriers in such a crystal may hop as small polarons, which are left out.", "In reality an actinide's 5f bands are much changed by spin–orbit coupling and by correlation, which are left out, so the figures for any edge that is made of them are only a rough guide.", "Coordinates of k are in the reciprocal axes of the conventional cell.", "The remaining notes are on the crystal's structure and ground state.", "Few compounds of Pa have been made, so a missing competing phase is likelier than usual.", "A partly filled 5f shell has several states in r²SCAN, and a calculation can end in one that is up to 0.1 eV per atom above the lowest, with another gap and another ranking of the magnetic orders.", "r²SCAN puts the filled 5f levels of protactinium too high and the empty ones too low, so the real gap may be much wider than r²SCAN's, as it was by 1.5 to 2 eV in our tests of three dioxides.", "With spin–orbit coupling a gap in r²SCAN+U is usually too narrow, so it needn't be nearer the real one than the gap without.", "r²SCAN+U can choose the wrong magnetic order, or give one to a crystal that really has none.", "With a U, an order of the d orbitals can distort a crystal far more than it really does."], "caution": "Some of these results are doubtful; see the notes after them.", "values": {"electron_mass_mₑ": 45, "electron_masses_by_direction_mₑ": {"along b": 30, "at 5° from a": 41, "at 5° from the normal to the ab plane": "over 50"}, "electron_density_of_states_mass_mₑ": 13, "effective_density_of_conduction_states_at_300_K_per_cm3": 1.2e+21, "conduction_bottom_at": "zone-boundary point k = (0, 0, 0.5)", "distance_to_the_next_conduction_band_of_its_spin_eV": 0.2, "distance_to_the_conduction_bottom_of_the_other_spin_eV": 0.49, "hole_mass_mₑ": 17, "hole_masses_by_direction_mₑ": {"along b": 5.9, "at 13° from the normal to the ab plane": "over 50", "at 13° from a": "over 50"}, "hole_density_of_states_mass_mₑ": 17, "effective_density_of_valence_states_at_300_K_per_cm3": 1.7e+21, "valence_top_at": "zone-boundary point k = (0.5, 0.5, −0.5)", "distance_to_the_next_valence_band_of_its_spin_eV": 0.68, "distance_to_the_valence_top_of_the_other_spin_eV": "over 3"}, "structure": {"cell": {"a": 10.513, "b": 5.2, "c": 7.255, "beta": 131.6}, "sites": [["Cr", "2a", 0, 0, 0], ["Pa", "2c", 0, 0, 0.5], ["P", "4i", 0.4109, 0, 0.6727], ["O", "4i", 0.2765, 0, 0.6962], ["O", "4i", 0.3409, 0, 0.4112], ["O", "8j", 0.0206, 0.252, 0.8025]], "relaxed_in": "r²SCAN+U (U = 1 eV on Cr)", "starting_structure": "a calculated one from the Alexandria database"}, "ground_state": {"method": "r²SCAN+U", "program": "dft", "energy_above_hull_meV_per_atom": 83, "magnetic_order": "ferromagnetic", "kind_of_order_is_decided_in_this_method": false}, "notes_on_the_results": {"notes": ["Electrons, whose edge lies at the zone-boundary point k = (0, 0, 0.5): 29.9 mₑ along b, 41.2 at 5° from a and 110 at 5° from the normal to the ab plane, with a harmonic mean of 44.7. Their density-of-states mass, that of one band with both spins which would hold as many carriers as all their valleys do, is 13.1 mₑ. At the edge's own wavevector, the next band of its spin lies 0.40 eV higher. Among the states within 0.1 eV of the edge, that vertical distance falls to about 0.20 eV. The other spin's edge lies about 0.49 eV higher.", "Holes, whose edge lies at the zone-boundary point k = (0.5, 0.5, −0.5): 5.87 mₑ along b, 710 at 13° from the normal to the ab plane and 3200 at 13° from a, with a harmonic mean of 17.4. Their density-of-states mass, that of one band with both spins which would hold as many carriers as all their valleys do, is 16.7 mₑ. At the edge's own wavevector, the next band of its spin lies 0.99 eV lower. Among the states within 0.1 eV of the edge, that vertical distance falls to about 0.68 eV. The other spin's edge lies about 3.15 eV lower.", "HSE06 puts the conduction bottom at zone-boundary point k = (1, 0, −0.5), so the electrons' masses may differ from these.", "HSE06 puts the valence top at zone-boundary point k = (1, 0, −0.5), so the holes' masses may differ from these.", "The gap of these bands, 0.95 eV, is well under HSE06's, 3.15, so their edges may be other states than the real ones, or have other shapes.", "The remaining notes are on the crystal's structure and ground state.", "The crystal's relaxation moved far from the starting structure.", "The crystal's relaxation began in space group P-3m1 with 12 atoms in the primitive cell, and didn't keep that symmetry.", "The ground state's moments on protactinium are the spins alone, without the orbital moments that spin–orbit coupling brings. The real moments on protactinium, and their order, may be quite different, or they may vanish.", "The magnetic order is undecided, since the lowest states are too close to rank with confidence.", "The gap depends on the order: in r²SCAN+U and on the same k-points, another state, with opposed spins and no net moment, has a gap that is 0.09 eV wider."], "on_the_method": {"known_error": "We have no test on magnets or on bands as narrow as its electrons' and holes', whose masses depend strongly on the functional and the U, and whose real carriers often hop as small polarons."}}, "run_times": {"this_property": ["r²SCAN+U single point with band energies, 4 runs (12 atoms, 288 k-points, spin-polarised): from 63 s to 89 s (both of those: bands at 320 k-points) on 16 vCPUs (Intel Xeon), summing to 5.2 min.", "BoltzTraP2, band interpolation and Boltzmann transport (12 atoms, 7 bands, 365 irreducible k-points): 8 s on 4 vCPUs (AMD EPYC).", "Together these used 83 vCPU-minutes."]}}